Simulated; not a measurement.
{"fragment": "Mo(CO)2", "formula": "MoC2O2", "face": "Mo₃Si(110)", "about": "Part of a network of reactions for the thermal atomic layer deposition of Mo3Si on itself. The slab was cut from the crystal at rev-vdW-DF2's lattice (a = 4.891 Å), and is 6.7 Å thick, with its lowest 44% of atoms held and Si outermost. In rev-vdW-DF2 it had the lowest surface energy of 15 endings of 5 low-index faces that aren't polar, each in its smallest cell, at chemical potentials midway between those of the film's equilibria with its two neighbouring solids. In rev-vdW-DF2's tests of this slab with Cl, CO and an adatom, a finer k-mesh than the energies' moved an energy of adsorption by up to 0.008 eV (0.5%), a wider cell (where the site was the same) by 0.005 eV (0.3%), and more held layers by 0.05 eV (3.1%), where the percentages are of those energies' mean size.", "method": "Plane-wave PAW DFT. rev-vdW-DF2 made the structures and vibrations, from starts that learned potentials proposed, and r²SCAN+rVV10, optB88-vdW and RPBE are single points on those structures. optB88-vdW is close kin to rev-vdW-DF2, so their agreement shows little, and RPBE has no dispersion, so it binds large fragments too weakly. A star marks what is adsorbed. Each fragment is alone in its cell on a clean face, where a film that grows is crowded and rough. Energies are electronic, with no zero-point energy unless they say so. The slab is Mo48Si24, with its lowest 32 atoms held, in a cell of 1.35 nm² by 22.5 Å, with a dipole correction. Its k-mesh is 2×2 shifted for structures and 3×3 shifted for energies, which are extrapolated from a Gaussian smearing of 0.2 eV. Each energy had a search for lower electronic states. rev-vdW-DF2's also tested for a magnet, and the other methods have spin only where it found one. Free molecules and solids were relaxed in rev-vdW-DF2 too, in cells and meshes of their own, and each method has one cutoff for them and the slab. Atoms count as bonded within 1.22 times the sum of their covalent radii plus 0.1 Å, and hollows of different stacking aren't told apart. Wavenumbers are with the slab held still, so by the reduced mass the stretch of a bond to one of its atoms is too low, by up to about half where that atom is much the lighter.", "search": "The learned potential PET-MAD relaxed 112 starts, which were made by docking it at random sites. It then tried 96 changes to the lowest. Another learned potential relaxed 144 more starts. DFT relaxed 5 of the proposed structures.", "known_errors": ["Against 9 binding energies of H, O and small molecules on Ru, Rh and Ir, derived from measurements, the mean absolute error was 0.33 eV (29% of the mean size) in rev-vdW-DF2, 0.49 (43%) in r²SCAN+rVV10, 0.33 (29%) in optB88-vdW and 0.29 (25%) in RPBE. In rev-vdW-DF2, all of them were too strong. RPBE's error is mostly that of NH₃ and two alkanes, which it binds too weakly or not at all. In rev-vdW-DF2, 7 differences between them of over 0.2 eV (0.61 on average) were 25% off, and 100% had the right sign. So rev-vdW-DF2 missed our pass mark (0.2 eV and 25%, with differences under 50% off and 85% right in sign). Trends between faces are barely tested. No measured case had a halogen, a precursor or a large ligand, or was on Mo or a compound.", "In all 26 whole reactions that were checked against tabulated enthalpies (of metal halides, carbonyls and RuO₄), all four methods put the way from the gaseous precursor to the film too far uphill, by a mean 1.6 to 1.9 eV a molecule (47% to 57% of the mean size). Their spread doesn't show this error, and how it's shared among the steps is unknown.", "A random 75 early fragments were searched again, about three times as hard and from another seed. In rev-vdW-DF2 that found a state over 0.1 eV lower (3% of a mean formation energy) in 6 of them, by at most 0.8 eV. The larger ones among them had had about 50 to 65 starts on PET-MAD, where later ones have 112."], "formation_energy_eV": {"reaction": "Mo(solid) + 2 CH4(g) + 2 H2O(g) → Mo(CO)2* + 6 H2(g)", "rev-vdW-DF2": 3.11, "r²SCAN+rVV10": 3.65, "optB88-vdW": 2.9, "RPBE": 3.64, "range": "0.75 eV, 23% of their mean size (0.75 eV without RPBE)", "signs": "agree"}, "in_rev-vdW-DF2": {"bonded": "Mo to 3 Mo and 3 Si", "bonds_to_the_slab_Å": {"Mo1–Mo(s)": [2.54, 2.93, 2.94], "Mo1–Si(s)": [2.6, 2.7, 2.84]}, "own_bonds_Å": {"Mo1–C2": 2.02, "C2–O3": 1.16, "Mo1–C4": 2.01, "C4–O5": 1.16}, "bader_charge_e": -0.0, "bader_charges_e": {"Mo1": 0.69, "C2": 0.77, "O3": -1.12, "C4": 0.77, "O5": -1.1}, "work_function_eV": {"clean": 4.7, "with_it": 5.08}, "d_band_centre_of_the_bonded_atoms_when_clean_eV": -0.36, "largest_move_of_a_slab_atom_Å": 0.17, "wavenumbers_cm-1": "40 49 60 74 107 141 170 367 395 417 438 445 492 1916 1947", "poses_and_their_eV_above_it_on_the_structures_mesh": [["Mo to 3 Mo and 3 Si", 0.0], ["Mo to 3 Mo and 3 Si", 0.09], ["Mo to 4 Mo and 2 Si; C to 1 Mo", 0.25]], "structure_Å": "Mo1 0.00 0.00 1.01; C2 -0.70 1.50 2.17; O3 -1.10 2.34 2.85; C4 -0.50 -1.28 2.48; O5 -0.84 -2.01 3.32; Mo(s) -0.59 1.24 -1.59; Mo(s) 1.43 -0.20 -1.54; Mo(s) -1.07 -1.61 -0.63; Si(s) 1.45 1.95 0.07; Si(s) 1.35 -2.32 0.09; Si(s) -2.51 0.42 0.11"}, "run_times": ["a search for a fragment's poses with the learned potential PET-MAD (77 atoms): 959 s on 16 vCPUs (AMD EPYC).", "relaxations with a learned potential, and not DFT (77 atoms): 33 s on one shared H100.", "rev-vdW-DF2 relaxation of a slab, 6 runs (72 to 77 atoms): 31 to 406 s each on 16 vCPUs (AMD EPYC, Intel Xeon).", "rev-vdW-DF2 single point on a slab, with a search for lower electronic states, 3 runs (72 to 77 atoms): 19 to 384 s each on 16 vCPUs (AMD EPYC).", "r²SCAN+rVV10 single point on a slab, with a search for lower electronic states, 2 runs (72 to 77 atoms): 95 to 199 s each on 16 vCPUs (AMD EPYC).", "optB88-vdW single point on a slab, with a search for lower electronic states, 2 runs (72 to 77 atoms): 30 to 80 s each on 16 vCPUs (AMD EPYC).", "RPBE single point on a slab, with a search for lower electronic states, 2 runs (72 to 77 atoms): 39 to 61 s each on 16 vCPUs (AMD EPYC).", "rev-vdW-DF2 force constants of an adsorbate by finite differences in the DFT code (77 atoms): 809 s on 16 vCPUs (AMD EPYC)."]}